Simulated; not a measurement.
{"formula": "DyNbO4", "space_group": "I4_1/a", "property": "refractive index and optical absorption", "method": {"name": "r²SCAN by independent particles, moved to HSE06's gap, without excitons, local fields, phonons or spin–orbit coupling", "program": "our DFT code"}, "notes": ["The 4f electrons of Dy are held in the core, so every transition from or to them is missing, and the real crystal can absorb light below these onsets.", "The onsets share the error of HSE06's gap. In our tests on 35 oxides of early transition metals to which it gave over 4 eV, HSE06's gap was always wider than the measured one, mostly an edge of absorption, by 1.0 eV on average.", "Coordinates of k are in the reciprocal axes of the conventional cell.", "The remaining notes are on the crystal's structure and ground state.", "Dy is calculated as trivalent, with its 4f electrons held in the core, so their moment and levels are left out. Its PAW file is pslibrary's, regenerated with an added f projector that was set by agreement with VASP.", "The gap in r²SCAN is usually too narrow, but the 4f levels that are left out, above all Pr's and Tb's, can really lie inside a wide gap, and make the real one narrower still."], "values": {"refractive_index_at_long_wavelengths": 2.09, "electronic_permittivity": 4.37, "refractive_index_at_589_nm": 2.13, "refractive_index_at_589_nm_by_polarisation": {"across c": 2.16, "along c": 2.07}, "birefringence_at_long_wavelengths": 0.083, "birefringence_at_589_nm": 0.09, "abbe_number": 38, "onset_of_direct_absorption_at_1_per_μm_eV": 5.64, "onset_above_band_gap_eV": 0.18, "onset_of_direct_absorption_at_10_per_μm_eV": 5.81, "direct_absorption_at_589_nm_per_μm": 0, "efficiency_of_an_ideal_solar_cell_0.5_μm_thick_by_direct_absorption_percent": 0.0}, "structure": {"origin_choice": 2, "cell": {"a": 5.191, "c": 10.965}, "sites": [["Dy", "4a", 0, 0.25, 0.125], ["Nb", "4b", 0, 0.25, 0.625], ["O", "16f", 0.1778, 0.0003, 0.2852]], "relaxed_in": "r²SCAN", "starting_structure": "a calculated one from the Materials Project"}, "ground_state": {"method": "r²SCAN", "program": "our DFT code", "energy_above_hull_meV_per_atom": 0, "magnetic_order_without_4f_moments": "none"}, "notes_on_the_results": {"notes": ["Every transition is moved up by 1.11 eV, which makes the least direct gap 5.63 eV, as in HSE06. The band gap in HSE06 is 5.46 eV, and without phonons nothing is absorbed between the two.", "The transition across r²SCAN's least direct gap, at a point near k = (0, 0, 0.8), is weak: its Kane energy 2|p|²/m is 0.44 eV, as a mean over polarisations (0.67 across c and 0.00 along c). That is summed over the 2 transitions within about 0.03 eV of the lowest. The first transition at that point whose mean Kane energy is 1 eV or more lies 0.37 eV higher.", "Some polarisation reaches 1 per μm at 5.63 eV, and at 5.73 eV all of them do, a spread of 0.10 eV. By axis, it is first reached at 5.63 eV across c and 5.73 eV along c.", "Up to 13 eV, the mean ε₂, smoothed, has peaks of 5.5 at 6.6 eV and 7.4 at 9.4 eV."], "on_the_method": {"known_error": "We have no test with 4f electrons held in the core, and in our tests on 54 other crystals with direct gaps over 1.2 eV, it missed the refractive index measured below the gap by 3% on average."}}, "run_times": {"this_property": ["Our DFT code, HSE06 single point with band energies (12 atoms, 32 k-points, bands at 5 k-points): 40 s on 16 vCPUs (AMD EPYC).", "Our DFT code, r²SCAN single point with independent-particle optics, 2 runs (12 atoms, 128 k-points): 10 s (1 k-point for the optics, 42 empty bands) and 2.1 min (54 empty bands) on 4 vCPUs (AMD EPYC).", "Together these used 20 vCPU-minutes."]}}